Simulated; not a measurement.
{"formula": "Zn2As2O7", "space_group": "C2/c", "property": "spin–orbit splittings at the band edges", "method": {"name": "r²SCAN with spin–orbit coupling", "program": "dft", "known_error": "In our tests on 11 semiconductors with no atom heavier than tellurium, r²SCAN's split-off energies were typically 5% under the measured ones (in Carrier and Wei, arXiv:cond-mat/0403409), while its gaps are usually too narrow, and its spin splittings have had only one test against measurement (Sakano et al., arXiv:1205.3005)."}, "notes": ["The bands, and so the gap, were made self-consistent with spin–orbit coupling, with no atom moved.", "The crystal has an inversion, which with time reversal keeps every level twofold, so no band's spins are split.", "The remaining notes are on the crystal's structure and ground state.", "A crystal with this formula and space group has been made, but this one began from another, predicted structure, and needn't have the same arrangement of atoms.", "The gap in r²SCAN is typically 20 to 30% too narrow, by our tests."], "structure": {"cell": {"a": 7.063, "b": 8.388, "c": 9.681, "beta": 108.44}, "sites": [["Zn", "8f", 0.0351, 0.1848, 0.4834], ["As", "8f", 0.2084, 0.4969, 0.7042], ["O", "4e", 0, 0.565, 0.25], ["O", "8f", 0.1059, 0.0125, 0.6365], ["O", "8f", 0.172, 0.3409, 0.1022], ["O", "8f", 0.2472, 0.3353, 0.6136]], "relaxed_in": "r²SCAN", "starting_structure": "a calculated one from the Alexandria database"}, "values": {"r²SCAN_gap_without_the_coupling_eV": 2.78, "r²SCAN_gap_with_the_coupling_eV": 2.78, "valence_top_at": "Γ", "conduction_bottom_at": "Γ", "valence_spin_splitting_meV": 0, "valence_spin_splitting_coefficient_α_eV_Å": 0, "conduction_spin_splitting_meV": 0, "conduction_spin_splitting_coefficient_α_eV_Å": 0}, "ground_state": {"method": "r²SCAN", "program": "dft", "energy_above_hull_meV_per_atom": 1, "magnetic_order": "none"}, "notes_on_the_results": {"notes": ["Without the coupling, neither edge is a threefold level that lies clear of the other bands, so no split-off energy is given."]}, "run_times": {"this_property": ["r²SCAN+SOC single point with band energies (22 atoms, 45 k-points, with a search for the band edges over many further k-points): 21 s on 16 vCPUs (AMD EPYC)."]}}